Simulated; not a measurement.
{"formula": "Ni10Sn5P3", "space_group": "P-1", "property": "Bader charges", "method": {"name": "r²SCAN, with Bader's analysis of the density", "program": "our DFT code", "known_error": "In our tests on over 100 crystals, our DFT code's and VASP's mean charges of an element differed by 0.01 e in the median, and by about 0.3 e at most, in perchlorates, where our DFT code's match a calculation with all the electrons."}, "notes": ["Sites are numbered by element in the order of the structure's list, and are given only where an element's atoms differ by 0.05 e or more.", "A Bader charge is not an oxidation state: in a salt it's usually smaller, and in an alloy it also counts how the atoms share the space.", "Our own script averages the atoms' charges, and gives any maximum of the density on a bond between two like atoms of a non-metal or metalloid to those atoms.", "Electrons between the atoms, as in an electride, count as an atom's unless the density has a maximum there.", "The values leave out spin–orbit coupling."], "values": {"mean_charges_e": {"Ni": -0.11, "Sn": 0.44, "P": -0.38}, "charges_of_unlike_sites_e": {"Ni1": -0.15, "Ni2": -0.16, "Ni3": -0.07, "Ni4": 0.08, "Ni5": -0.31, "Ni6": -0.08, "Ni7": -0.13, "Ni8": -0.11, "Ni9": -0.06, "Ni10": 0.09, "Ni11": -0.29, "Sn1": 0.4, "Sn2": 0.43, "Sn3": 0.45, "Sn4": 0.47, "Sn5": 0.44, "P1": -0.41, "P2": -0.34, "P3": -0.37}, "mean_basin_volumes_Å3": {"Ni": 11.9, "Sn": 19.2, "P": 14.1}}, "structure": {"cell": {"a": 6.385, "b": 8.289, "c": 10.238, "alpha": 73.54, "beta": 84.4, "gamma": 82.94}, "sites": [["Ni", "1a", 0, 0, 0], ["Ni", "1h", 0.5, 0.5, 0.5], ["Ni", "2i", 0.0569, 0.7039, 0.203], ["Ni", "2i", 0.0593, 0.4306, 0.1272], ["Ni", "2i", 0.1361, 0.8634, 0.3761], ["Ni", "2i", 0.1441, 0.3509, 0.5488], ["Ni", "2i", 0.2699, 0.2119, 0.9633], ["Ni", "2i", 0.2862, 0.7285, 0.7999], ["Ni", "2i", 0.3437, 0.3962, 0.3063], ["Ni", "2i", 0.3965, 0.6075, 0.0686], ["Ni", "2i", 0.4225, 0.082, 0.2938], ["Sn", "2i", 0.036, 0.1826, 0.3725], ["Sn", "2i", 0.2054, 0.0505, 0.7591], ["Sn", "2i", 0.2978, 0.4496, 0.742], ["Sn", "2i", 0.3506, 0.9125, 0.1306], ["Sn", "2i", 0.4673, 0.8178, 0.5022], ["P", "2i", 0.076, 0.7184, 0.9838], ["P", "2i", 0.1971, 0.5929, 0.3994], ["P", "2i", 0.3941, 0.3155, 0.1143]], "relaxed_in": "r²SCAN", "starting_structure": "a calculated one from the Materials Project"}, "ground_state": {"method": "r²SCAN", "program": "our DFT code", "energy_above_hull_meV_per_atom": 0, "magnetic_order": "none"}, "run_times": {"this_property": ["Our DFT code, r²SCAN single point with Bader charges (36 atoms, 168 k-points): 2.8 min on 16 vCPUs (AMD EPYC)."]}}